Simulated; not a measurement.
{"material": "amorphous Ti₈₂Al₁₈ oxide", "family": "optical oxide films and glasses", "design": {"base": "Ti", "second": "Al", "second_percent": 18, "third": null, "third_percent": 0, "fourth": null, "fourth_percent": 0}, "nominal_atomic_percent": {"Al": 6.19, "O": 65.64, "Ti": 28.18}, "method": "One cell of this glass, which learned potentials quenched from the melt and DFT then relaxed. One cell's values scatter about the glass's. Springs kept the hot anions from pairing. So fast a quench leaves more disorder than a real glass has, and the composition may really crystallise or unmix. VASP then calculated the cells in r²SCAN+rVV10 at one k-point, without spin. A cell counts as relaxed if no force is over 0.15 eV/Å. A learned potential proposes how the ions follow a strain or a field, and directions in which it slides are pinned. That can leave one cell's modulus a fifth too high. The moduli are Voigt's averages, an upper bound. Neighbours are counted within 1.32 times the cation's usual distance to its three nearest anions, and their means are over the cations. The mean bond length averages each kind of bond's median. The formation energy is from the elements' crystals and molecules, whose runs had their own cutoff and k-meshes, with no correction. The electrons' responses are plain r²SCAN's. The spectrum is of independent electrons on a finer mesh, with the empty bands raised by HSE06's shift. Tauc's line is fitted where α is 30,000 to 200,000 per cm, and no gap is given where it ends well below the cells' lowest transitions. The index is at 633 nm, from ε∞ in a finite field, with that spectrum's dispersion.", "check_against_measurements": {"summary": "Against measurements on dense films and bulk glasses of oxides and oxynitrides, this method's mean error, and its root-mean-square error in a change, were: density 1% low and 5% (45 cases); Young's modulus 18% low and 21% (29 cases); index 1% high and 3% (34 cases); dielectric constant κ 3% low and 37% (76 cases); Tauc gap 13% low and 23% (31 cases, and 1 with no value). Over amorphous materials of all sorts, they were 1% high and 2% for 50 bond lengths, and 1% high and 13% for 53 coordination numbers. No formation energy or thermal conductivity was compared.", "properties": {"density": {"bar": "met", "least_change_taken_as_resolved": "12%"}, "Young's modulus": {"bar": "missed, with an error in a change of 21% (23% among films), against a bar of 11% and 64% for predicting no change", "least_change_taken_as_resolved": "26%"}, "refractive index": {"bar": "missed, with an error in a change of 4.1% among films, against a bar of 3.5% and 19% for predicting no change", "least_change_taken_as_resolved": "7%"}, "dielectric constant κ": {"bar": "missed, with an error in a change of 37% (45% among films), against a bar of 15% and 90% for predicting no change", "least_change_taken_as_resolved": "57%"}, "Tauc gap": {"bar": "missed, with an error in a change of 23%, against a bar of 9% and 39% for predicting no change", "least_change_taken_as_resolved": "26%"}, "mean bond length": {"bar": "missed, with an error in a change of 2.7% among films, against a bar of 2% and 22% for predicting no change", "least_change_taken_as_resolved": "4%"}, "mean coordination number": {"bar": "missed, with an error in a change of 13% (15% among films), against a bar of 10% and 69% for predicting no change", "least_change_taken_as_resolved": "17%"}}}, "atoms_in_the_cell": {"Al": 6, "O": 65, "Ti": 28}, "density_g_per_cm3": 3.86, "youngs_modulus_gpa": 131.928, "mean_coordination": 5.441, "mean_bond_length_angstrom": 1.916, "formation_energy_ev_per_atom": -3.28, "static_dielectric_constant": 26.782, "refractive_index": 2.32, "tauc_gap_ev": 4.051, "bulk_modulus_gpa": 117.743, "shear_modulus_gpa": 50.23, "electronic_dielectric_constant": 5.078, "hse06_gap_between_levels_at_gamma_ev": 4.038, "failures": [], "structure_from_the_learned_potential": {"cubic_cell_side_angstrom": 10.309, "positions_angstrom": {"Al": [[0.258, 3.403, 8.08], [1.592, 0.926, 7.885], [6.694, 5.799, 4.898], [6.734, 3.272, 2.845], [8.486, 5.117, 7.664], [2.881, 3.559, 6.492]], "O": [[1.291, 6.476, 5.511], [8.205, 6.953, 8.299], [3.011, 5.093, 7.375], [6.391, 8.548, 10.153], [5.725, 1.052, 9.8], [4.342, 4.027, 9.603], [5.19, 6.271, 9.071], [9.383, 8.991, 9.649], [9.033, 3.2, 7.027], [8.228, 5.591, 5.921], [7.89, 0.258, 1.054], [3.682, 1.277, 4.748], [0.311, 1.357, 3.857], [7.153, 2.771, 5.558], [0.508, 7.857, 7.873], [8.478, 7.792, 1.636], [1.608, 9.922, 9.293], [9.29, 2.243, 0.803], [0.995, 10.305, 6.502], [5.233, 3.118, 3.765], [1.362, 3.85, 9.563], [5.899, 9.126, 2.637], [4.457, 6.94, 0.988], [2.613, 7.256, 9.178], [2.719, 0.352, 2.641], [9.249, 8.543, 5.867], [4.982, 5.624, 4.273], [2.662, 3.653, 4.749], [1.838, 5.263, 1.117], [4.016, 9.562, 0.143], [4.638, 3.347, 6.626], [6.53, 8.733, 5.777], [6.012, 1.114, 7.075], [4.135, 8.678, 4.573], [8.326, 10.262, 7.989], [7.346, 4.788, 3.503], [2.343, 3.004, 2.339], [5.66, 6.231, 6.477], [9.162, 4.673, 1.485], [9.226, 4.361, 9.221], [7.882, 2.051, 9.123], [6.078, 0.512, 4.471], [1.571, 2.636, 7.115], [7.121, 5.953, 0.582], [7.256, 7.184, 3.889], [6.834, 4.408, 8.135], [0.108, 1.6, 8.759], [4.172, 4.583, 1.7], [9.799, 6.331, 3.566], [1.829, 8.316, 1.144], [6.53, 3.545, 1.093], [8.758, 9.81, 3.547], [4.899, 8.804, 7.95], [0.191, 5.21, 7.291], [3.367, 0.97, 7.879], [10.175, 6.714, 10.219], [8.938, 0.998, 5.784], [3.048, 7.663, 6.51], [8.146, 2.221, 3.178], [5.15, 1.067, 2.039], [0.338, 0.273, 1.197], [2.76, 6.467, 3.338], [10.219, 3.879, 4.672], [2.75, 1.737, 0.19], [1.222, 8.925, 4.177]], "Ti": [[5.164, 4.841, 7.784], [4.993, 7.984, 6.256], [4.539, 0.048, 3.447], [9.038, 8.474, 7.644], [4.39, 7.904, 9.604], [8.348, 6.19, 2.537], [2.301, 0.102, 0.808], [7.129, 9.031, 4.015], [2.706, 6.776, 1.574], [7.845, 1.663, 7.239], [0.937, 8.266, 9.679], [8.117, 3.388, 0.129], [5.385, 5.218, 0.422], [3.88, 4.514, 3.57], [9.158, 0.677, 9.721], [2.448, 7.783, 4.677], [10.282, 9.935, 5.134], [1.821, 6.477, 7.352], [9.998, 5.558, 5.206], [2.837, 3.531, 0.409], [0.161, 5.044, 0.294], [9.275, 0.807, 2.286], [2.136, 1.936, 3.693], [7.901, 7.558, 10.272], [5.433, 2.009, 5.392], [4.898, 0.371, 8.378], [6.027, 10.253, 0.903], [8.946, 2.587, 4.868]]}}, "structure_relaxed_by_dft": {"cubic_cell_side_angstrom": 10.303, "positions_angstrom": {"Al": [[0.262, 3.398, 8.077], [1.587, 0.922, 7.882], [6.703, 5.799, 4.904], [6.734, 3.272, 2.846], [8.487, 5.122, 7.668], [2.886, 3.562, 6.493]], "O": [[1.281, 6.484, 5.518], [8.213, 6.94, 8.302], [3.018, 5.088, 7.382], [6.384, 8.557, 10.145], [5.709, 1.058, 9.789], [4.339, 4.034, 9.599], [5.183, 6.277, 9.067], [9.376, 8.973, 9.652], [9.031, 3.192, 7.009], [8.233, 5.586, 5.923], [7.887, 0.255, 1.031], [3.677, 1.29, 4.736], [0.297, 1.348, 3.851], [7.15, 2.763, 5.56], [0.505, 7.849, 7.874], [8.479, 7.787, 1.634], [1.594, 9.923, 9.287], [9.279, 2.25, 0.804], [0.98, 10.289, 6.506], [5.236, 3.13, 3.773], [1.369, 3.839, 9.561], [5.874, 9.119, 2.622], [4.439, 6.935, 0.981], [2.612, 7.26, 9.148], [2.713, 0.361, 2.636], [9.252, 8.522, 5.847], [4.993, 5.658, 4.274], [2.674, 3.668, 4.746], [1.842, 5.254, 1.117], [4.019, 9.554, 0.154], [4.642, 3.336, 6.639], [6.531, 8.712, 5.773], [6.018, 1.103, 7.062], [4.127, 8.695, 4.579], [8.322, 10.241, 7.995], [7.354, 4.779, 3.519], [2.327, 2.995, 2.324], [5.671, 6.214, 6.487], [9.135, 4.682, 1.484], [9.232, 4.339, 9.213], [7.877, 2.038, 9.109], [6.064, 0.501, 4.473], [1.571, 2.631, 7.103], [7.102, 5.965, 0.588], [7.257, 7.182, 3.886], [6.844, 4.405, 8.166], [0.108, 1.605, 8.752], [4.173, 4.582, 1.714], [9.804, 6.325, 3.556], [1.837, 8.312, 1.131], [6.527, 3.554, 1.098], [8.738, 9.811, 3.536], [4.893, 8.797, 7.942], [0.194, 5.203, 7.303], [3.36, 0.96, 7.861], [10.191, 6.692, 10.216], [8.928, 0.986, 5.778], [3.063, 7.635, 6.497], [8.133, 2.209, 3.184], [5.164, 1.089, 2.051], [0.331, 0.28, 1.174], [2.76, 6.468, 3.347], [10.228, 3.876, 4.659], [2.774, 1.735, 0.188], [1.228, 8.931, 4.159]], "Ti": [[5.172, 4.837, 7.784], [4.989, 7.971, 6.255], [4.517, 0.053, 3.434], [9.027, 8.468, 7.622], [4.356, 7.897, 9.586], [8.337, 6.193, 2.536], [2.293, 0.106, 0.801], [7.103, 9.035, 4.002], [2.698, 6.769, 1.582], [7.85, 1.66, 7.229], [0.912, 8.256, 9.684], [8.095, 3.376, 0.109], [5.38, 5.222, 0.424], [3.9, 4.526, 3.58], [9.169, 0.662, 9.721], [2.45, 7.782, 4.676], [10.275, 9.923, 5.12], [1.806, 6.461, 7.355], [9.996, 5.561, 5.188], [2.847, 3.531, 0.409], [0.162, 5.017, 0.307], [9.264, 0.817, 2.286], [2.125, 1.956, 3.694], [7.886, 7.571, 10.261], [5.426, 2.0, 5.394], [4.897, 0.37, 8.36], [6.017, 10.258, 0.895], [8.951, 2.588, 4.873]]}}, "run_times": ["melt and quench on the learned potential PET-MAD-S 1.6 (with VASP's single points, to correct its pressure), 6 runs (99 atoms): 7,193 to 10,864 s each on 4 vCPUs (AMD EPYC).", "r²SCAN+rVV10 relaxation in VASP, 6 runs (99 atoms): 450 to 2,067 s each on 16 vCPUs (AMD EPYC, Intel Xeon).", "r²SCAN response to a field in VASP, 4 runs (99 atoms): 736 to 1,380 s each on 16 vCPUs (AMD EPYC, Intel Xeon).", "r²SCAN+rVV10 force constants in VASP, 4 runs (99 atoms): 692 to 1,375 s each on 16 vCPUs (AMD EPYC).", "r²SCAN+rVV10 elastic constants in VASP, 6 runs (99 atoms): 1,104 to 3,248 s each on 16 vCPUs (AMD EPYC, Intel Xeon).", "HSE06 levels in VASP, 4 runs (99 atoms): 232 to 414 s each on 16 vCPUs (AMD EPYC, Intel Xeon).", "r²SCAN optical spectrum in VASP, 4 runs (99 atoms): 473 to 769 s each on 16 vCPUs (AMD EPYC, Intel Xeon)."]}